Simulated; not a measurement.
{"formula": "HgZnO2", "space_group": "Pna2_1", "property": "spin–orbit splittings at the band edges", "method": {"name": "r²SCAN with spin–orbit coupling", "program": "dft", "known_error": "In our tests on 11 semiconductors with no atom heavier than tellurium, r²SCAN's split-off energies were typically 5% under the measured ones (in Carrier and Wei, arXiv:cond-mat/0403409), while its gaps are usually too narrow, and its spin splittings have had only one test against measurement (Sakano et al., arXiv:1205.3005)."}, "notes": ["The bands, and so the gap, were made self-consistent with spin–orbit coupling, with no atom moved.", "Coordinates of k are in the reciprocal axes of the conventional cell.", "The remaining notes are on the crystal's structure and ground state.", "The gap of an oxide of Zn, Cd, In or tetravalent Sn in r²SCAN is often half the real one."], "values": {"r²SCAN_gap_without_the_coupling_eV": 1.44, "r²SCAN_gap_with_the_coupling_eV": 1.45, "valence_top_at": "zone-boundary point k = (0, 0.5, 0.5)", "conduction_bottom_at": "Γ", "valence_spin_splitting_meV": 0, "valence_spin_splitting_coefficient_α_eV_Å": "under 0.05", "conduction_spin_splitting_meV": 0, "conduction_spin_splitting_coefficient_α_eV_Å": "under 0.05"}, "structure": {"cell": {"a": 5.947, "b": 7.031, "c": 6.069}, "sites": [["Hg", "4a", 0.0263, 0.1271, 0], ["Zn", "4a", 0.065, 0.3777, 0.4041], ["O", "4a", 0.017, 0.4057, 0.0816], ["O", "4a", 0.1072, 0.8523, 0.9519]], "relaxed_in": "r²SCAN", "starting_structure": "a calculated one from the Alexandria database"}, "ground_state": {"method": "r²SCAN", "program": "dft", "energy_above_hull_meV_per_atom": 87, "magnetic_order": "none"}, "notes_on_the_results": {"notes": ["Without the coupling, neither edge is a threefold level that lies clear of the other bands, so no split-off energy is given.", "Spins at the valence edge: the band's two branches lie within 1 meV of each other. Near the zone-boundary point k = (0, 0.5, 0.5) they have no splitting that is linear in k, or one with a coefficient under 0.05 eV Å.", "Spins at the conduction edge: the band's two branches lie within 1 meV of each other. Near Γ they have no splitting that is linear in k, or one with a coefficient under 0.05 eV Å. The fit gives about 0.020, which is too small to be resolved here.", "The remaining notes are on the crystal's structure and ground state.", "Another structure of this formula, one built by analogy with a form of HgCdO₂, in space group R-3m, lies 29 meV per atom below the crystal."]}, "run_times": {"this_property": ["r²SCAN+SOC single point with band energies (16 atoms, 36 k-points, with a search for the band edges over many further k-points): 63 s on 16 vCPUs (AMD EPYC)."]}}